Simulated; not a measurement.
{"formula": "TiWB3", "space_group": "Cmcm", "property": "orbital make-up of the electronic states", "method": {"name": "r²SCAN, with Löwdin's projections of the states", "program": "our DFT code", "known_error": "In our tests on 61 crystals, our DFT code and VASP agreed within 0.05 eV on a centre and 1 point on a share nine times in ten, but another choice of orbitals often changes a share by 10 to 60% of itself, and typically moves a centre by 0.1 eV, or by 0.3 for an early metal's d and 0.7 for a metal's p."}, "notes": ["Our DFT code projects the states on free atoms' orbitals, made orthogonal by Löwdin's method, and our own script averages over energy, so counts and shares are approximate.", "A shell's centre is the mean energy of the middle 80% of its filled states, over all its element's atoms, and its marks are the means around their 10% and 90% points. Its count includes its share of the bonds, so a formally empty shell has one too.", "Energies are from the Fermi level, and states are counted down to −17 eV. A shell may have gaps between its marks, so its centre is a mean and needn't be a level. Weight in a distant band can pull a mark far out, and the centre too.", "Densities of states are of both spins, and are converged to about 5%, except beside narrow peaks and in dips. Those at the Fermi level are averaged over about 0.1 eV, so beside a steep edge they take in its tail.", "The rest of the states lies in shells that aren't named, such as most elements' outer s, or in no orbital, as between the atoms. Most metals' empty p shells aren't projected on, so their neighbours' counts and shares take in part of that weight.", "These states are calculated without spin–orbit coupling, which would split W 5d."], "values": {"filled_shells": {"Ti 3d": {"electrons_per_atom": 2.9, "centre_eV": -3.45, "lower_mark_eV": -8.4, "upper_mark_eV": -0.7}, "W 5d": {"electrons_per_atom": 4.9, "centre_eV": -4.27, "lower_mark_eV": -8.4, "upper_mark_eV": -1.1}, "B 2p": {"electrons_per_atom": 2.6, "centre_eV": -5.7, "lower_mark_eV": -10.3, "upper_mark_eV": -2.8}}, "states_at_the_fermi_level_per_eV_per_atom": 0.25, "mean_states_per_eV_per_atom_in_ranges_from_the_fermi_level": {"−1.5 to 0 eV": 0.19, "−0.3 to 0 eV": 0.26, "0 to 0.3 eV": 0.23, "0 to 1.5 eV": 0.36}, "shares_at_the_fermi_level_percent": {"Ti 3d": 44, "W 5d": 38, "B 2p": 15, "the rest": 3}, "states_at_the_fermi_level_per_eV_per_atom_of_its_element": {"Ti 3d": 0.55, "W 5d": 0.49, "B 2p": 0.064}}, "structure": {"cell": {"a": 3.191, "b": 18.928, "c": 3.055}, "sites": [["Ti", "4c", 0, 0.0701, 0.25], ["W", "4c", 0, 0.7959, 0.25], ["B", "4c", 0, 0.3849, 0.25], ["B", "4c", 0, 0.4773, 0.25], ["B", "4c", 0, 0.6649, 0.25]], "relaxed_in": "r²SCAN", "starting_structure": "a calculated one, made by putting other elements into a structure from the Materials Project or the Crystallography Open Database and relaxing it with the learned potential PET-OMat"}, "ground_state": {"method": "r²SCAN", "program": "our DFT code", "energy_above_hull_meV_per_atom": 2, "magnetic_order": "none"}, "notes_on_the_results": {"notes": ["Within 1.5 eV of the Fermi level the density of states, per eV and atom and averaged over about 0.1 eV, is highest (0.55) at the upper end of that range. Within 1.5 eV of the Fermi level it is lowest (0.10) at −1.10 eV."]}, "run_times": {"this_property": ["Our DFT code, r²SCAN single point with density of states (10 atoms, 1,452 k-points, 21×21×21 k-mesh for the density of states): 35 s on 16 vCPUs (AMD EPYC)."]}}